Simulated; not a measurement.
{"formula": "SrAl2Sb2O7", "space_group": "R32", "property": "point defect", "of": {"defect": "interstitial H"}, "method": {"name": "r²SCAN supercell at one k-point, searched from several starting structures in PBEsol, corrected for its size, and set against HSE06's band edges", "program": "VASP 6.6.1, with our DFT code for the band edges and the permittivity, and pydefect 0.10.1 for the correction", "known_error": "Hydrogen's levels were 0.07 eV from measured ones on average in eight semiconductors, though in wide gaps it came out deep where a shallow state is also seen; formation energies were 0.5 eV off for Schottky and Frenkel pairs, nearly all in halides, and a like calculation of neutral oxygen vacancies was 0.8 eV off."}, "notes": ["Charges from +1 to −1 were calculated, in a supercell of 48 atoms whose images lie 9.9 Å apart. There, at one mean-value k-point, away from Γ, VASP relaxed twelve defect structures with PBEsol, and then, with r²SCAN, the best at each charge that the defect held. A relaxation stops, often at its first step in the second functional, once it is predicted to gain under 4 meV more in the first or 8 meV in the second, and that gain is counted. One that runs out of steps may have up to 50 meV left. The size correction (after Kumagai and Oba) uses a static permittivity of 6.0 to 8.8 by axis.", "Only its likeliest places were calculated, so a lower one may have been missed. Only the nearest neighbours are listed, so longer bonds may be left out. HSE06 often makes so wide a gap too narrow, by a few tenths of an eV or, in the widest, by over 2 eV, so levels may lie further from one edge or both than is given, and one just inside the true gap may be missed. The edges' error also passes into the formation energies of charged states, and of those with a shallow or localised carrier.", "The remaining notes are on the crystal's structure and ground state.", "The gap in r²SCAN is typically 20 to 30% too narrow, by our tests."], "caution": "Some of these results are doubtful; see the notes after them.", "structure": {"cell": {"a": 5.36, "c": 23.355}, "sites": [["Sr", "3a", 0, 0, 0], ["Al", "6c", 0, 0, 0.4263], ["Sb", "6c", 0, 0, 0.2214], ["O", "3b", 0, 0, 0.5], ["O", "18f", -0.0002, 0.613, 0.0672]], "relaxed_in": "r²SCAN", "starting_structure": "a calculated one, made by putting other elements into a structure from the Materials Project or the Crystallography Open Database and relaxing it with the learned potential PET-OMat"}, "values": {"host_band_gap_eV": 4.38, "stable_charges": [1, -1], "further_charges_may_be_stable": true, "transition_levels": [{"charges": "+1/-1", "above_valence_band_eV": 3.12, "below_conduction_band_eV": 1.25}], "formation_energy_with_fermi_level_at_valence_band_top_eV": {"+1": -1.33, "0": 1.83, "-1": 4.92}, "formation_energy_with_fermi_level_in_mid_gap_eV": 0.86, "growth_for_these_energies": {"favours_the_defect": "most", "chemical_potentials_from_elements_at_0_K_eV": {"H": -0.71}, "in_equilibrium_with": ["H₂ gas at 1000 K and 1 bar"]}, "capture_of_a_carrier": {"charge_before": -1, "captures": "hole", "zero_phonon_line_eV": 3.09, "relaxation_energy_eV": 1.5, "mean_phonon_energy_meV": null, "huang_rhys_factor": null, "classical_barrier_to_nonradiative_capture_eV": null, "emission_peak_if_radiative_eV": 1.6, "emission_width_at_300_K_eV": 0.69}}, "ground_state": {"method": "r²SCAN", "program": "our DFT code", "energy_above_hull_meV_per_atom": 25, "magnetic_order": "none"}, "notes_on_the_results": {"notes": ["Aligned by the mean electrostatic potential, HSE06's valence-band top lies 0.45 eV below r²SCAN's, and its conduction-band bottom 0.22 eV above r²SCAN's, whose gap is 3.71 eV with the supercell's settings. These values leave out spin–orbit coupling, which hardly changes the ground state's gap. Unless it is said below, a deep level stays put while those edges move, so its depth changes by that edge's shift.", "The level (+1/−1) takes more than one electron at once, but there the charge 0 lies 0.03 eV higher, so near that a negative U isn't shown.", "At a charge of +1, it has 1 O at 1.08 Å. At a charge of −1, it has 2 Sb at 2.05 Å.", "At a charge of −1 the defect can capture a hole from the valence-band top, which frees 3.09 eV. The atoms then rearrange, by 10.4 amu^½ Å in mass-weighted distance, and give 1.50 eV to phonons, so the emission peaks at 1.60 eV. Of that relaxation, 0.32 eV is the correction for the cell's size, mostly for the ions' polarisation beyond it. The motion and its forces are only those within the cell. An atom moves by 1.5 Å or more, so that distance is too long if a like site lies nearer. By the forces that set off that motion, the phonons' mean energy is 31 meV, and so the Huang–Rhys factor is 48. That makes the band 0.51 eV wide at half its height in the cold, and 0.69 eV at 300 K. The two states' parabolas cross 0.43 eV up, which is the classical barrier to capture without light. Any error in HSE06's gap passes into these energies. This capture is at the level (0/−1), 3.09 eV above the valence-band top and 1.29 eV below the conduction-band bottom. That isn't among the levels above, since the state at a charge of 0 misses being stable by 0.03 eV where it comes nearest. In that state, with one unpaired electron and 54% of the atoms' spin on one Sb, it has 1 O at 1.01 Å. One pair of parabolas doesn't describe so long a move, so the phonons' energy, the Huang–Rhys factor and the barrier can't be trusted. The hole is taken from its band's edge, though by this method it first traps itself in this crystal, by 0.55 eV, which would lower the zero-phonon line by as much. In our tests in GaN, this method's emission peaks were 0.15 to 0.9 eV too low.", "At a charge of +1 at least one starting structure didn't settle, or rearranged the whole cell, and is left out.", "H₂ is taken as no richer than at 1000 K and 1 bar, and all else is at 0 K. Steam and hydrogen's other gaseous compounds are counted only as solids at 0 K, so in a crystal that hydrogen reduces easily the true formation energy is higher. With the Fermi level less than 1.33 eV above the valence-band top its energy is below zero, so it would form until it had pushed the Fermi level back."]}, "run_times": {"this_property": ["Our DFT code, r²SCAN single point (12 atoms, 49 k-points): 4 s on 4 vCPUs (AMD EPYC).", "Our DFT code, HSE06 single point (12 atoms, 36 k-points): 21 s on 16 vCPUs (AMD EPYC).", "Our DFT code, r²SCAN single point with band energies (12 atoms, 108 k-points, bands at 4 k-points): 11 s on 4 vCPUs (AMD EPYC).", "Our DFT code, r²SCAN DFPT Γ-point phonons, permittivity and Born charges with their ground state (12 atoms, 49 k-points, further k-points of its own for the field's response): 29 s on 16 vCPUs (AMD EPYC).", "pydefect, finite-size charge corrections, 13 runs: 2 to 3 s each on 4 vCPUs (Intel Xeon), summing to 28 s.", "Its runs, timed or not, include those on the perfect crystal, and any on an element, but not those behind its hull of competing phases."]}}